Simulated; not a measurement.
{"formula": "Sr4Pd4Si3", "space_group": "C2/c", "property": "relaxed structure and formation energy", "method": {"name": "r²SCAN", "program": "dft", "known_error": "On alloys and other crystals with few anions or none in our tests, it missed measured formation enthalpies by 0.05 eV per atom and volumes by 1.5% on average. Its competing phases and elements may have used any of our builds. Put on one zero, their energies agreed within 0.13 meV per atom in nine of ten, but about one magnetic run in fifty ended in another state."}, "notes": ["A learned potential took the relaxation's first steps, and DFT finished it. No distortion of lower symmetry was looked for, except any that an order of spins or orbitals brings, so the crystal may be unstable against one.", "The hull is built from a list of measured and predicted phases of these elements, in the same method. Most of those were relaxed by a learned potential and then loosely by DFT, which in a few left the potential's cell as it was.", "In our tests the cohesive energies of 22 transition metals missed by 0.4 eV per atom on average, and a compound carries its elements' errors in proportion.", "The states at the Fermi level are averaged over about 0.1 eV.", "A label such as Sr1 counts that element's sites, in the structure's order.", "The formation energy is relative to fcc Sr (ferromagnetic in r²SCAN, unlike the real metal; the moments lower that metal by about 8 meV per Sr atom), fcc Pd (ferromagnetic in r²SCAN, unlike the real metal; the moments lower that metal by about 10 meV per Pd atom) and diamond Si.", "Our list of phases has no other structure of this formula, so none was compared."], "values": {"formation_energy_eV_per_atom": -0.736, "energy_above_hull_meV_per_atom": 43, "cohesive_energy_eV_per_atom": 4.15, "band_gap_eV": 0.0, "states_at_fermi_level_per_eV_per_atom": 0.4, "unenhanced_sommerfeld_coefficient_mJ_per_K2_per_mol_of_atoms": 0.93, "density_g_per_cm3": 5.76, "volume_Å3_per_atom": 22.54, "magnetic_order": "none", "dimensions_of_bonding": 3, "is_polar": false, "nearest_neighbours_Å": {"Pd–Si": 2.45, "Sr–Pd": 2.99}, "neighbours": {"Sr1": "5 Pd at 3.08 to 3.25 Å, 5 Si at 3.18 to 3.66 Å and 5 Sr at 3.58 to 3.87 Å", "Sr2": "7 Pd at 2.99 to 3.57 Å, 5 Si at 3.15 to 3.58 Å and 4 Sr at 3.67 to 3.87 Å [1 more Si at 4.22 Å]", "Pd1": "3 Si (1 at 2.51, 1 at 2.56 and 1 at 2.96 Å, the nearest two 111° apart), 1 Pd at 2.88 Å and 6 Sr at 3.08 to 3.25 Å", "Pd2": "3 Si (1 at 2.45, 1 at 2.47 and 1 at 2.48 Å), 1 Pd at 2.91 Å and 6 Sr at 2.99 to 3.57 Å", "Si1": "4 Pd (2 at 2.51 and 2 at 2.56 Å) and 8 Sr at 3.38 to 3.66 Å", "Si2": "4 Pd (3 at 2.45 to 2.48 and 1 at 2.96 Å) and 5 Sr at 3.15 to 3.34 Å [1 more Sr at 3.58 Å]"}, "lowest_mixture_of_other_formulas": [{"formula": "SrPdSi", "space_group": "P2_13", "share_of_atoms": 0.545, "formation_energy_eV_per_atom": -0.807, "structure_is_from": "the Materials Project"}, {"formula": "Sr2Pd2Si", "space_group": "Fdd2", "share_of_atoms": 0.455, "formation_energy_eV_per_atom": -0.747, "structure_is_by_analogy": true}], "energy_above_that_mixture_meV_per_atom": 43}, "structure": {"cell": {"a": 21.85, "b": 6.058, "c": 7.984, "beta": 110.2}, "sites": [["Sr", "8f", 0.0693, 0.1264, 0.1791], ["Sr", "8f", 0.1697, 0.383, 0.9142], ["Pd", "8f", 0.0581, 0.3702, 0.5296], ["Pd", "8f", 0.2208, 0.139, 0.3296], ["Si", "4e", 0, 0.6001, 0.25], ["Si", "8f", 0.1805, 0.1253, 0.5829]], "relaxed_in": "r²SCAN", "before_relaxation": {"source": "a guess, made by putting other elements into another crystal's structure, and relaxing or resizing it with learned potentials", "space_group": "C2/c", "cell": {"a": 21.794, "b": 6.049, "c": 7.943, "beta": 109.9}, "sites": [["Sr", "8f", 0.0693, 0.1281, 0.1783], ["Sr", "8f", 0.1691, 0.3806, 0.9145], ["Pd", "8f", 0.0582, 0.3707, 0.5266], ["Pd", "8f", 0.2217, 0.1368, 0.3306], ["Si", "4e", 0, 0.6048, 0.25], ["Si", "8f", 0.1804, 0.1259, 0.5831]]}}, "notes_on_the_results": {"notes": ["The relaxed crystal is itself among the listed phases, one built by analogy with a form of Ca₄Pd₄Si₃.", "No lower state came from starting with parallel spins."]}, "run_times": {"relaxation_and_ground_state": ["The learned potential PET-MAD, first guess at the structure, which DFT may not use (22 atoms): 19 s on 4 vCPUs (AMD EPYC).", "r²SCAN single point, 5 runs (22 atoms): from 12 s (72 k-points, spin-polarised, light settings) to 37 s (200 k-points) on 16 vCPUs, summing to 95 s.", "r²SCAN relaxation (22 atoms, 72 k-points, 5 steps): 28 s on 16 vCPUs (Intel Xeon).", "r²SCAN single point with band energies (22 atoms, 120 k-points, bands at 156 k-points): 27 s on 16 vCPUs (AMD EPYC).", "Together these used 41 vCPU-minutes."]}}